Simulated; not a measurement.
{"formula": "Sr3FeSn2O9", "space_group": "P-3m1", "property": "electric field gradients and quadrupole couplings", "method": {"name": "r²SCAN+U (U = 2.5 eV on Fe)", "program": "dft", "known_error": "In our tests on 74 crystals, none a known magnet or with a U, 83 quadrupole couplings lay typically 10% from the measured ones, but small ones can be far off, and in four salts with nearly degenerate d orbitals Fe's Mössbauer splittings were mostly 1.6 to 3 times too large."}, "notes": ["The gradients are for atoms at rest. Vzz is the tensor's principal value of largest size. A coupling is the size of eQVzz/h, for the isotope's tabulated quadrupole moment Q (Stone, IAEA, INDC(NDS)-0833, 2021). A site's number counts its element's sites in the structure's order.", "Spin–orbit coupling is left out, which can move the gradients at and beside Sn. In our tests it moved some heavy elements' by next to nothing, and Bi's in Bi₂Se₃ by over half.", "The gradients are those of the magnetic state, whose order, uneven filling of the orbitals or slight distortion can give a site a gradient or an asymmetry that the structure's symmetry forbids. Where it makes a site's atoms differ, the largest is given. An NQR line leaves out the hyperfine field of that order, which would split it.", "The remaining notes are on the crystal's structure and ground state.", "r²SCAN+U can choose the wrong magnetic order, or give one to a crystal that really has none."], "caution": "Some of these results are doubtful; see the notes after them.", "values": {"sites": {"Sr1": {"Vzz_1e21_V_per_m2": -0.27, "asymmetry": 0.0, "isotope": "87Sr", "quadrupole_coupling_size_MHz": 2.01, "highest_NQR_line_MHz": 0.335}, "Sr2": {"Vzz_1e21_V_per_m2": 0.4, "asymmetry": 0.0, "isotope": "87Sr", "quadrupole_coupling_size_MHz": 2.94, "highest_NQR_line_MHz": 0.491}, "Fe": {"Vzz_1e21_V_per_m2": 0.47, "asymmetry": 0.0}, "Sn": {"Vzz_1e21_V_per_m2": -1.27, "asymmetry": 0.0}, "O1": {"Vzz_1e21_V_per_m2": 9.28, "asymmetry": 0.05, "Vzz_axis": "towards a neighbouring Sn", "isotope": "17O", "quadrupole_coupling_size_MHz": 5.74, "highest_NQR_line_MHz": 1.72}, "O2": {"Vzz_1e21_V_per_m2": 11.3, "asymmetry": 0.0, "Vzz_axis": "along its bonds to Fe and Sn", "isotope": "17O", "quadrupole_coupling_size_MHz": 6.99, "highest_NQR_line_MHz": 2.1}}}, "structure": {"cell": {"a": 5.646, "c": 6.941}, "sites": [["Sr", "1a", 0, 0, 0], ["Sr", "2d", "1/3", "2/3", 0.3413], ["Fe", "1b", 0, 0, 0.5], ["Sn", "2d", "1/3", "2/3", 0.8294], ["O", "3e", 0.5, 0, 0], ["O", "6i", 0.163, 0.837, 0.6599]], "relaxed_in": "r²SCAN+U (U = 2.5 eV on Fe)", "starting_structure": "a calculated one from the Alexandria database"}, "ground_state": {"method": "r²SCAN+U", "program": "dft", "energy_above_hull_meV_per_atom": 58, "magnetic_order": "ferromagnetic", "kind_of_order_is_decided_in_this_method": false}, "notes_on_the_results": {"notes": ["By Löwdin's projections, O1's p orbital along the axis of Vzz holds 1.54 electrons, and the two across it 1.78 each on average; O2's p orbital along the axis of Vzz holds 1.51 electrons, and the two across it 1.77 each on average. These counts move charge from anions to cations, so they compare only between sites with like neighbours, and to about 0.03 electron. In our tests such counts followed large changes of a gradient, but not always those of about 10%.", "At Sr1, Sr2, Fe and Sn, a coarser mesh of k-points may change the gradient by up to a quarter, or by 0.04 × 10²¹ V/m² where it is small.", "The remaining notes are on the crystal's structure and ground state.", "The magnetic order is undecided, since the lowest states are too close to rank with confidence.", "The Fe ions lie on a symmetry axis and, by a rough count from the net moment, may have their d level partly filled, and no run started from a Jahn–Teller distortion that alternates from ion to ion. So r²SCAN+U could have missed a gap that needs such a distortion, or an order of the orbitals or charges.", "The electrons with a U may settle in several states, and this is the lowest that a search found in this cell.", "The ground state's Fermi level lies about 0.5 eV below a gap of about 1.6 eV, with 1 hole between them for every 15 atoms.", "The crystal comes out as a metal with its U, which suits insulators: a U favours moments, and an order of charges or orbitals that would open a gap can be missed."]}, "run_times": {"this_property": ["r²SCAN+U single point with electric field gradients, 2 runs (15 atoms, spin-polarised): 21 s (525 k-points) and 40 s (972 k-points) on 16 vCPUs (AMD EPYC).", "r²SCAN+U single point (15 atoms, 600 k-points, spin-polarised): 31 s on 16 vCPUs (AMD EPYC).", "Together these used 25 vCPU-minutes."]}}